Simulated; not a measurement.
{"formula": "KCuBr2", "space_group": "Cmcm", "property": "orbital make-up of the electronic states", "method": {"name": "r²SCAN+rVV10, with Löwdin's projections of the states", "program": "our DFT code", "known_error": "In our tests on 61 crystals, our DFT code and VASP agreed within 0.05 eV on a centre and 1 point on a share nine times in ten, but another choice of orbitals often changes a share by 10 to 60% of itself, and typically moves a centre by 0.1 eV, or by 0.3 for an early metal's d and 0.7 for a metal's p."}, "notes": ["Our DFT code projects the states on free atoms' orbitals, made orthogonal by Löwdin's method, and our own script averages over energy, so counts and shares are approximate.", "A shell's centre is the mean energy of the middle 80% of its filled states, over all its element's atoms, and its marks are the means around their 10% and 90% points. Its count includes its share of the bonds, so a formally empty shell has one too.", "Energies are from the valence-band top, and states are counted down to −12 eV, or −17 for K 3p and Br 4p. A shell may have gaps between its marks, so its centre is a mean and needn't be a level. Weight in a distant band can pull a mark far out, and the centre too.", "The shares of the highest filled and the lowest empty state are means over any states that are degenerate with them. Those within 0.3 eV can differ, since a flatter band nearby can outweigh that state.", "These states are calculated without spin–orbit coupling, which would split Br 4p.", "The remaining notes are on the crystal's structure and ground state.", "r²SCAN binds monovalent Cu in halides too weakly against divalent Cu and the metal, by 0.3 to 0.5 eV for each Cu atom in our tests against measurement. So it makes the real CuCl, CuBr and CuI unstable, and halides with less Cu too stable.", "r²SCAN+rVV10 puts Cu's and Ag's filled d levels too high, so such a compound's gap is typically 1 to 2 eV too narrow, and can close."], "caution": "Some of these results are doubtful; see the notes after them.", "structure": {"cell": {"a": 4.176, "b": 14.241, "c": 7.374}, "sites": [["K", "4c", 0, 0.3795, 0.25], ["Cu", "4c", 0, 0.1177, 0.25], ["Br", "4a", 0, 0, 0], ["Br", "4c", 0, 0.7033, 0.25]], "relaxed_in": "r²SCAN+rVV10", "starting_structure": "a calculated one, made by putting other elements into a structure from the Materials Project or the Crystallography Open Database and relaxing it with the learned potential PET-OMat"}, "values": {"filled_shells": {"K 3p": {"electrons_per_atom": 6.0, "centre_eV": -14.01, "lower_mark_eV": -14.1, "upper_mark_eV": -13.9}, "Cu 3d": {"electrons_per_atom": 9.9, "centre_eV": -1.03, "lower_mark_eV": -2.8, "upper_mark_eV": -0.4}, "Br 4p": {"electrons_per_atom": 5.7, "centre_eV": -3.75, "lower_mark_eV": -5.1, "upper_mark_eV": -1.8}}, "shares_within_0.3_eV_of_the_valence_band_top_percent": {"Cu 3d": 72, "Br 4p": 26, "the rest": 2}, "shares_within_0.3_eV_of_the_conduction_band_bottom_percent": {"Br 4p": 7, "Cu 3d": 3, "the rest": 90}, "shares_of_the_highest_filled_state_percent": {"Cu 3d": 68, "Br 4p": 31, "the rest": 1}, "shares_of_the_lowest_empty_state_percent": {"Br 4p": 4, "Cu 3d": 3, "the rest": 93}}, "ground_state": {"method": "r²SCAN+rVV10", "program": "our DFT code", "energy_above_hull_meV_per_atom": 30, "magnetic_order": "none"}, "notes_on_the_results": {"notes": ["The highest energy at which K 3p holds most of the states is −13.90 eV, and the next band begins 7.90 eV above that.", "The rest of the states lies in shells that aren't named, such as most elements' outer s, or in no orbital, as between the atoms. At the conduction-band bottom it is so large that the named shells are a poor description. Most metals' empty p shells aren't projected on, so their neighbours' counts and shares take in part of that weight."]}, "run_times": {"this_property": ["Our DFT code, r²SCAN+rVV10 single point with density of states (8 atoms, 144 k-points, 1,568-point k-mesh for the density of states): 34 s on 16 vCPUs (Intel Xeon)."]}}